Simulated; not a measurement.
{"formula": "Sc4GeS2", "space_group": "Cmcm", "property": "dilute substitutional solute", "of": {"solute": "As"}, "method": {"name": "r²SCAN supercell, relaxed in a fixed cell and corrected for its strain", "program": "dft", "known_error": "In pure non-magnetic metals, plain r²SCAN missed 22 measured heats of solution by 0.13 eV on average and up to 0.5, 32 changes of volume by 0.6 Å³ and up to 3.8, with transition metals' the worst, and 18 bindings with a vacancy by 0.07 eV and up to 0.2, and all three heats at saturation were 0.3 to 0.7 eV too high; no compound was checked."}, "notes": ["One atom of As took the place of one of Ge or S or Sc in a supercell of 70 atoms that repeats every 11.1 Å, and the atoms were relaxed in the fixed cell. Each of five unlike sites was calculated.", "An element's sites are numbered in the order in which the structure lists them."], "structure": {"cell": {"a": 3.733, "b": 11.962, "c": 12.177}, "sites": [["Sc", "4a", 0, 0, 0], ["Sc", "4c", 0, 0.4458, 0.25], ["Sc", "8f", 0, 0.2715, 0.6231], ["Ge", "4c", 0, 0.1085, 0.25], ["S", "8f", 0, 0.3647, 0.0605]], "relaxed_in": "r²SCAN", "starting_structure": "a calculated one from the Alexandria database"}, "values": {"replaces": "Ge", "heat_of_solution_from_its_element_eV": -3.49, "chemical_potential_of_the_replaced_atom_for_that_heat_from_its_element_eV": -2.45, "heat_of_solution_at_saturation_eV": -0.17, "change_of_volume_Å3_per_solute_atom": -1.2}, "ground_state": {"method": "r²SCAN", "program": "dft", "energy_above_hull_meV_per_atom": 27, "magnetic_order": "none"}, "notes_on_the_results": {"notes": ["Its heat of solution on Ge is −3.49 eV, counted from black As (space group Cmce, not its usual form), so dissolving it gives off heat. By these energies the host lies above a mixture of other phases, and so can't grow in equilibrium. The conditions that those would set stand in for its growth, with a chemical potential, counted from the element at 0 K, of −2.45 eV for Ge. The heat would be −2.89 eV on S, 1.46 eV on Sc1, 1.79 eV on Sc3 and 2.57 eV on Sc2. At saturation the heat on Ge is −0.17 eV, with chemical potentials, counted from the elements at 0 K, of −3.32 eV for As and −2.45 eV for Ge, in equilibrium with elemental Sc, solid Sc₅Ge₃ from the Materials Project and solid Sc₇As₃ from the Materials Project. With little or no cost even then, it may dissolve far beyond the dilute limit, or form a compound that isn't listed. The host lies 27 meV per atom above its competing phases of other formulas, and is taken as level with them for the chemical potentials, which is a convention: setting them by the host and some of those phases could move a heat by many times that much.", "With the As on Ge, relaxing moves the nearest atoms: 6 Sc by under 0.01 Å on average. The As ends 0.15 Å off the site, and as nearest neighbours has 7 Sc at 2.69 to 3.04 Å. By the cell's stress and the host's bulk modulus, each atom of As would shrink the crystal by 1.2 Å³, or 6% of a mean atom's volume. The solute is set against the supercell relaxed without it, which lies 0.02 eV under the undistorted crystal. This state has no moments, and no run started with one on the solute.", "On S the As would change the volume by +7.8 Å³, and has 6 Sc at 2.57 to 2.64 Å. On Sc1 it would change the volume by +16.9 Å³, ends 1.59 Å off the site, and has 1 Ge at 2.35 Å and 4 Sc at 2.67 Å. On Sc3 it would change the volume by +9.5 Å³, ends 0.94 Å off the site, and has 2 Ge at 2.48 Å and 4 Sc at 2.67 to 2.96 Å. On Sc2 it would change the volume by +11.9 Å³, ends 0.99 Å off the site, and has 2 Ge at 2.42 Å.", "No site between the atoms was calculated. Each cell was relaxed again after the As had been pushed 0.3 Å off its place, so that no symmetry could hold it. That lowered the cell's energy by 0.03 eV for the lone As on Ge, 3.29 eV for the lone As on Sc1 and 0.16 eV for the lone As on Sc2, and the results above are for those forms. A lower form may still have been missed. Zero-point motion and the entropy of vibrations are left out."]}, "run_times": {"this_property": ["Choice of a supercell: 2 s on 16 vCPUs (AMD EPYC).", "r²SCAN single point (14 atoms, 640 k-points): 31 s on 4 vCPUs (AMD EPYC 9R45).", "r²SCAN single point, 23 runs: from 13 s (14 atoms, 640 k-points) to 24 min (70 atoms, 128 k-points, spin-polarised) on 16 vCPUs, summing to 2.7 h.", "r²SCAN relaxation in a fixed cell, 22 runs (70 atoms, 16 k-points): from 30 s (5 steps) to 9.0 min (spin-polarised, 7 steps) on 16 vCPUs, summing to 59 min.", "Together these used 58 vCPU-hours.", "Its runs, timed or not, include those on the perfect crystal, but not any shared ones behind its elements' energies and its competing phases."]}}